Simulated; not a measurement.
{"formula": "YAu2Al", "space_group": "P6_3/mmc", "property": "relaxed structure and formation energy", "method": {"name": "r²SCAN", "program": "our DFT code", "known_error": "On alloys and other crystals with few anions or none in our tests, it missed measured formation enthalpies by 0.05 eV per atom and volumes by 1.5% on average. Its competing phases and elements may have used one too. Put on one zero, their energies agreed within 0.13 meV per atom in nine of ten, but about one magnetic run in fifty ended in another state."}, "notes": ["A learned potential took the relaxation's first steps, and DFT finished it. No distortion of lower symmetry was looked for, except any that an order of spins or orbitals brings, so the crystal may be unstable against one.", "The values with spin–orbit coupling rest on a further run, with no atom moved. All the others leave it out. In our tests on six compounds, our DFT code and VASP differed by 0.01 eV per atom on average in the coupling's effect on the formation energy.", "The hull is built from a list of measured and predicted phases of these elements, in the same method. Most of those were relaxed by a learned potential and then loosely by DFT, which in a few left the potential's cell as it was.", "In our tests the cohesive energies of 22 transition metals missed by 0.4 eV per atom on average, and a compound carries its elements' errors in proportion.", "The states at the Fermi level are averaged over about 0.1 eV.", "The formation energy is relative to hcp Y (ferromagnetic in r²SCAN, unlike the real metal; the moments lower it by about 40 meV per atom), fcc Au and fcc Al."], "values": {"formation_energy_eV_per_atom": -0.82, "energy_above_hull_meV_per_atom": 16, "cohesive_energy_eV_per_atom": 4.46, "band_gap_eV": 0.0, "states_at_fermi_level_per_eV_per_atom": 0.47, "unenhanced_sommerfeld_coefficient_mJ_per_K2_per_mol_of_atoms": 1.1, "density_g_per_cm3": 10.55, "volume_Å3_per_atom": 20.06, "magnetic_order": "none", "formation_energy_with_spin_orbit_eV_per_atom": -0.852, "band_gap_with_spin_orbit_eV": 0.0, "states_at_fermi_level_with_spin_orbit_per_eV_per_atom": 0.46, "dimensions_of_bonding": 3, "is_polar": false, "nearest_neighbours_Å": {"Au–Al": 2.71, "Y–Au": 3.01}, "neighbours": {"Y": "8 Au (6 at 3.01 and 2 at 3.05 Å) and 6 Al at 3.46 Å", "Au": "3 Al at 2.71 Å, 4 Y (3 at 3.01 and 1 at 3.05 Å) and 4 Au (3 at 3.01 and 1 at 3.05 Å)", "Al": "6 Au at 2.71 Å and 6 Y at 3.46 Å"}, "lowest_mixture_of_other_formulas": [{"formula": "YAu2Al2", "space_group": "P4/nmm", "share_of_atoms": 0.625, "formation_energy_eV_per_atom": -0.786, "structure_is_by_analogy": true}, {"formula": "YAu2", "space_group": "I4/mmm", "share_of_atoms": 0.375, "formation_energy_eV_per_atom": -0.919, "structure_is_from": "the Materials Project"}], "energy_above_that_mixture_meV_per_atom": 16}, "structure": {"cell": {"a": 4.5, "c": 9.151}, "sites": [["Y", "2c", "1/3", "2/3", 0.25], ["Au", "4f", "1/3", "2/3", 0.5834], ["Al", "2a", 0, 0, 0]], "relaxed_in": "r²SCAN", "before_relaxation": {"source": "a calculated one from the Alexandria database", "space_group": "P6_3/mmc", "cell": {"a": 4.539, "c": 9.19}, "sites": [["Y", "2c", "1/3", "2/3", 0.25], ["Au", "4f", "1/3", "2/3", 0.5841], ["Al", "2a", 0, 0, 0]]}}, "notes_on_the_results": {"notes": ["Learned potentials relaxed some other structures of this formula and put them higher, and DFT didn't calculate them. The nearest is in space group Fm-3m, and is estimated to lie about 75 meV per atom higher.", "The relaxed crystal is itself among the listed phases, one from Alexandria.", "No lower state came from starting with parallel or opposed spins. The first, coarse run had moments, which died in the relaxation."]}, "run_times": {"relaxation_and_ground_state": ["The learned potential PET-MAD, first guess at the structure, which DFT may not use (8 atoms): 14 s on 4 vCPUs (AMD EPYC).", "Our DFT code, r²SCAN single point, 7 runs (8 atoms): from 9 s (256 k-points, light settings) to 22 s (256 k-points, spin-polarised, light settings) on 4 vCPUs (AMD EPYC), summing to 1.9 min.", "Our DFT code, r²SCAN single point, 3 runs (16 atoms, 128 k-points, spin-polarised, light settings): 10 to 17 s each on 16 vCPUs (AMD EPYC), summing to 44 s.", "Our DFT code, r²SCAN relaxation, 2 runs (8 atoms): 13 s (726 k-points, 4 steps) and 14 s (324 k-points, spin-polarised, 5 steps) on 16 vCPUs (AMD EPYC).", "Our DFT code, r²SCAN single point with band energies (8 atoms, 405 k-points, bands at 128 k-points): 22 s on 4 vCPUs (AMD EPYC).", "Our DFT code, r²SCAN single point with density of states (8 atoms, 196 k-points, 1,568-point k-mesh for the density of states): 16 s on 4 vCPUs (AMD EPYC).", "Our DFT code, r²SCAN+SOC single point with density of states (8 atoms, 196 k-points, 1,568-point k-mesh for the density of states): 18 s on 16 vCPUs (AMD EPYC).", "Together these used 35 vCPU-minutes."]}}